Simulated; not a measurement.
{"formula": "Y6BiP2Te3", "space_group": "C2/m", "property": "orbital make-up of the electronic states", "method": {"name": "r²SCAN+rVV10, with Löwdin's projections of the states", "program": "our DFT code", "known_error": "In our tests on 61 crystals, our DFT code and VASP agreed within 0.05 eV on a centre and 1 point on a share nine times in ten, but another choice of orbitals often changes a share by 10 to 60% of itself, and typically moves a centre by 0.1 eV, or by 0.3 for an early metal's d and 0.7 for a metal's p."}, "notes": ["Our DFT code projects the states on free atoms' orbitals, made orthogonal by Löwdin's method, and our own script averages over energy, so counts and shares are approximate.", "A shell's centre is the mean energy of the middle 80% of its filled states, over all its element's atoms, and its marks are the means around their 10% and 90% points. Its count includes its share of the bonds, so a formally empty shell has one too.", "Energies are from the Fermi level, and states are counted down to −17 eV. A shell may have gaps between its marks, so its centre is a mean and needn't be a level. Weight in a distant band can pull a mark far out, and the centre too.", "Densities of states are of both spins, and are converged to about 5%, except beside narrow peaks and in dips. Those at the Fermi level are averaged over about 0.1 eV, so beside a steep edge they take in its tail.", "The rest of the states lies in shells that aren't named, such as most elements' outer s, or in no orbital, as between the atoms. Most metals' empty p shells aren't projected on, so their neighbours' counts and shares take in part of that weight.", "The d shell of Y is wide enough to take in part of the neighbours' states, so its weight in the filled states and at the Fermi level can be too high.", "These states are calculated without spin–orbit coupling, which would split Bi 6p and Te 5p."], "values": {"filled_shells": {"Y 4d": {"electrons_per_atom": 2.1, "centre_eV": null, "lower_mark_eV": null, "upper_mark_eV": -0.4}, "Bi 6s": {"electrons_per_atom": 1.6, "centre_eV": -11.37, "lower_mark_eV": -11.6, "upper_mark_eV": -10.8}, "Bi 6p": {"electrons_per_atom": 3.8, "centre_eV": -2.72, "lower_mark_eV": -4.6, "upper_mark_eV": -1.7}, "P 3p": {"electrons_per_atom": 4.0, "centre_eV": -3.41, "lower_mark_eV": -4.6, "upper_mark_eV": -2.7}, "Te 5s": {"electrons_per_atom": 1.6, "centre_eV": -12.33, "lower_mark_eV": -12.8, "upper_mark_eV": -11.7}, "Te 5p": {"electrons_per_atom": 4.6, "centre_eV": -3.97, "lower_mark_eV": -5.2, "upper_mark_eV": -2.6}}, "states_at_the_fermi_level_per_eV_per_atom": 0.28, "mean_states_per_eV_per_atom_in_ranges_from_the_fermi_level": {"−1.5 to 0 eV": 0.18, "−0.3 to 0 eV": 0.37, "0 to 0.3 eV": 0.25, "0 to 1.5 eV": 0.49}, "shares_at_the_fermi_level_percent": {"Y 4d": 84, "Te 5p": 5, "Bi 6p": 2, "P 3p": 2, "the rest": 6}, "states_at_the_fermi_level_per_eV_per_atom_of_its_element": {"Y 4d": 0.48, "Bi 6s": 0.004, "Bi 6p": 0.085, "P 3p": 0.035, "Te 5s": 0.002, "Te 5p": 0.059}}, "structure": {"cell": {"a": 18.654, "b": 4.198, "c": 8.602, "beta": 104.25}, "sites": [["Y", "4i", 0.1715, 0, 0.1222], ["Y", "4i", 0.1771, 0, 0.5646], ["Y", "4i", 0.4829, 0, 0.741], ["Bi", "2a", 0, 0, 0], ["P", "4i", 0.3304, 0, 0.6612], ["Te", "2c", 0, 0, 0.5], ["Te", "4i", 0.339, 0, 0.1658]], "relaxed_in": "r²SCAN+rVV10", "starting_structure": "a calculated one from the Alexandria database"}, "ground_state": {"method": "r²SCAN+rVV10", "program": "our DFT code", "energy_above_hull_meV_per_atom": 26, "magnetic_order": "none"}, "notes_on_the_results": {"notes": ["Part of Y 4d lies far down, among the s bands, which pull its lower mark down to −8.9 eV, and can pull its centre too, which comes out at −3.26 eV, so neither is given as a value.", "Within 1.5 eV of the Fermi level the density of states, per eV and atom and averaged over about 0.1 eV, is highest (0.74) at the upper end of that range. Within 1.5 eV of the Fermi level it is lowest (0.044) at −1.20 eV."]}, "run_times": {"this_property": ["Our DFT code, r²SCAN+rVV10 single point with density of states (12 atoms, 405 k-points, 2,048-point k-mesh for the density of states): 1.8 min on 16 vCPUs (AMD EPYC)."]}}